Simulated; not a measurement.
{"formula": "Sc3Pt2Ga9", "space_group": "Immm", "property": "relaxed structure and formation energy", "method": {"name": "r²SCAN", "program": "dft", "known_error": "On alloys and other crystals with few anions or none in our tests, it missed measured formation enthalpies by 0.05 eV per atom and volumes by 1.5% on average. Its competing phases and elements may have used any of our builds. Put on one zero, their energies agreed within 0.13 meV per atom in nine of ten, but about one magnetic run in fifty ended in another state."}, "notes": ["A learned potential took the relaxation's first steps, and DFT finished it. No distortion of lower symmetry was looked for, except any that an order of spins or orbitals brings, so the crystal may be unstable against one.", "The values with spin–orbit coupling rest on a further run, with no atom moved. All the others leave it out.", "The hull is built from a list of measured and predicted phases of these elements, in the same method. Most of those were relaxed by a learned potential and then loosely by DFT, which in a few left the potential's cell as it was.", "In our tests the cohesive energies of 22 transition metals missed by 0.4 eV per atom on average, and a compound carries its elements' errors in proportion.", "The states at the Fermi level are averaged over about 0.1 eV.", "A label such as Sc1 counts that element's sites, in the structure's order.", "The formation energy is relative to hcp Sc (ferromagnetic in r²SCAN, unlike the real metal; the moments lower that metal by about 40 meV per Sc atom), fcc Pt and α-Ga.", "Our list of phases has no other structure of this formula, so none was compared."], "values": {"formation_energy_eV_per_atom": -0.653, "energy_above_hull_meV_per_atom": 57, "cohesive_energy_eV_per_atom": 4.15, "band_gap_eV": 0.0, "states_at_fermi_level_per_eV_per_atom": 0.32, "unenhanced_sommerfeld_coefficient_mJ_per_K2_per_mol_of_atoms": 0.74, "density_g_per_cm3": 8.04, "volume_Å3_per_atom": 17.01, "magnetic_order": "none", "formation_energy_with_spin_orbit_eV_per_atom": -0.646, "band_gap_with_spin_orbit_eV": 0.0, "states_at_fermi_level_with_spin_orbit_per_eV_per_atom": 0.32, "dimensions_of_bonding": 3, "is_polar": false, "nearest_neighbours_Å": {"Ga–Ga": 2.42, "Pt–Ga": 2.53, "Sc–Ga": 2.95}, "neighbours": {"Sc1": "12 Ga (8 at 3.05 and 4 at 3.25 Å)", "Sc2": "12 Ga (10 at 2.95 to 3.01 and 2 at 3.58 Å) and 2 Pt at 3.02 Å", "Pt": "8 Ga (2 at 2.53, 4 at 2.58 and 2 at 2.92 Å) and 2 Sc at 3.02 Å", "Ga1": "4 Ga at 2.66 Å, 4 Pt at 2.92 Å and 4 Sc at 2.95 Å [cuboctahedron]", "Ga2": "4 Ga (1 at 2.58, 2 at 2.61 and 1 at 2.66 Å), 2 Pt at 2.58 Å and 4 Sc (2 at 2.98, 1 at 3.25 and 1 at 3.58 Å) [3 more Ga at 3.22 to 3.48 Å]", "Ga3": "4 Ga (1 at 2.42, 1 at 2.58 and 2 at 2.61 Å), 1 Pt at 2.53 Å and 4 Sc (2 at 3.01 and 2 at 3.05 Å)"}, "shortest_distances_of_other_pairs_Å": {"Sc–Sc": 3.81}, "lowest_mixture_of_other_formulas": [{"formula": "ScPt2Ga7", "space_group": "I4/mmm", "share_of_atoms": 0.476, "formation_energy_eV_per_atom": -0.607, "structure_is_by_analogy": true}, {"formula": "Sc3PtGa5", "space_group": "P-62m", "share_of_atoms": 0.429, "formation_energy_eV_per_atom": -0.868, "structure_is_by_analogy": true}, {"formula": "ScGa3", "space_group": "Pm-3m", "share_of_atoms": 0.095, "formation_energy_eV_per_atom": -0.513, "structure_is_from": "the Materials Project"}], "energy_above_that_mixture_meV_per_atom": 57}, "structure": {"cell": {"a": 4.042, "b": 9.881, "c": 11.923}, "sites": [["Sc", "2a", 0, 0, 0], ["Sc", "4i", 0, 0, 0.3195], ["Pt", "4h", 0, 0.2137, 0.5], ["Ga", "2d", 0.5, 0, 0.5], ["Ga", "8l", 0, 0.2854, 0.1351], ["Ga", "8l", 0, 0.3777, 0.3373]], "relaxed_in": "r²SCAN", "before_relaxation": {"source": "a guess, made by putting other elements into a known structure and scaling its cell", "space_group": "Immm", "cell": {"a": 4.103, "b": 9.847, "c": 11.965}, "sites": [["Sc", "2a", 0, 0, 0], ["Sc", "4i", 0, 0, 0.3134], ["Pt", "4h", 0, 0.1981, 0.5], ["Ga", "2d", 0.5, 0, 0.5], ["Ga", "8l", 0, 0.2858, 0.1313], ["Ga", "8l", 0, 0.3718, 0.3463]]}}, "notes_on_the_results": {"notes": ["No lower state came from starting with parallel or opposed spins."]}, "run_times": {"relaxation_and_ground_state": ["The learned potential PET-MAD, first guess at the structure, which DFT may not use (14 atoms): 13 s on 4 vCPUs (Intel Xeon).", "r²SCAN single point, 9 runs (14 atoms): from 9 s (135 k-points, light settings) to 28 s (135 k-points, spin-polarised, light settings) on 4 vCPUs (AMD EPYC), summing to 2.6 min.", "r²SCAN single point, 5 runs: from 7 s (14 atoms, 375 k-points) to 24 s (28 atoms, 90 k-points, spin-polarised, light settings) on 16 vCPUs (AMD EPYC), summing to 84 s.", "r²SCAN relaxation (14 atoms, 160 k-points, 7 steps): 12 s on 16 vCPUs (AMD EPYC).", "r²SCAN single point with band energies (14 atoms, 192 k-points, bands at 166 k-points): 11 s on 16 vCPUs (AMD EPYC).", "r²SCAN single point with density of states (14 atoms, 81 k-points, 648-point k-mesh for the density of states): 14 s on 16 vCPUs (AMD EPYC).", "r²SCAN+SOC single point with density of states (14 atoms, 81 k-points, 648-point k-mesh for the density of states): 27 s on 16 vCPUs (AMD EPYC).", "Together these used 51 vCPU-minutes."]}}